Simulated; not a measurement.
{"formula": "Cs3Mo2Br9", "space_group": "P6_3/mmc", "property": "electronic permittivity and Born charges", "method": {"name": "HSE06 perturbation theory, with the ions held, on the structure from r²SCAN+U+rVV10 (U = 2.7 eV on Mo), in its magnetic order and averaged over that order's domains", "program": "dft", "known_error": "In our tests of HSE06 on 15 magnetic insulators, beside four in which it gave no value or didn't finish, the electronic permittivity was typically 6% from the measured one, and no crystal's mean error was much over 10%, except in two compounds of Eu, whose values were 20 and 51% too high, but no tested crystal had a moment on a 4d or 5d metal."}, "notes": ["The indices and the reflectance, at normal incidence, hold well below the gap and above the vibrations, and the polarisability is by Clausius and Mossotti's relation. A single permittivity is a mean over directions, and the single index and the reflectance follow from the mean electronic permittivity. The principal indices are listed lowest first, and the birefringence is their spread.", "Tensors have x along a and y in the plane of a and b, and a Born tensor is that of the atom at its site's listed position, with a row for each direction of the field. An element's sites are numbered in the structure's order.", "The structure's stability wasn't tested in HSE06.", "The remaining notes are on the crystal's structure and ground state.", "r²SCAN+U+rVV10 can choose the wrong magnetic order, or give one to a crystal that really has none."], "caution": "Some of these results are doubtful; see the notes after them.", "values": {"electronic_permittivity": 3.44, "refractive_index": 1.85, "principal_refractive_indices": [1.829, 1.829, 1.903], "birefringence": 0.074, "reflectance_below_the_gap": 0.09, "electronic_polarisability_Å3_per_formula_unit": 50.2, "electronic_permittivity_tensor": [[3.35, 0, 0], [0, 3.35, 0], [0, 0, 3.62]], "born_charges_e": [{"site": "Cs1", "mean": 1.31, "tensor": [[1.42, 0, 0], [0, 1.42, 0], [0, 0, 1.07]]}, {"site": "Cs2", "mean": 1.41, "tensor": [[1.36, 0, 0], [0, 1.36, 0], [0, 0, 1.5]]}, {"site": "Mo", "mean": 2.31, "tensor": [[2.09, 0, 0], [0, 2.09, 0], [0, 0, 2.76]]}, {"site": "Br1", "mean": -0.97, "tensor": [[-0.41, 0, 0], [0, -1.37, 0], [0, 0, -1.12]]}, {"site": "Br2", "mean": -0.97, "tensor": [[-0.62, 0, 0], [0, -1.26, -0.42], [0, -0.49, -1.04]]}]}, "structure": {"cell": {"a": 7.562, "c": 18.949}, "sites": [["Cs", "2b", 0, 0, 0.25], ["Cs", "4f", "1/3", "2/3", 0.0732], ["Mo", "4f", "1/3", "2/3", 0.6621], ["Br", "6h", 0.5046, 0.0092, 0.25], ["Br", "12k", 0.17, 0.34, 0.5878]], "relaxed_in": "r²SCAN+U+rVV10 (U = 2.7 eV on Mo)", "starting_structure": "a measured one from the Crystallography Open Database"}, "ground_state": {"method": "r²SCAN+U+rVV10", "program": "dft", "energy_above_hull_meV_per_atom": 0, "magnetic_order": "antiferromagnetic"}, "notes_on_the_results": {"notes": ["Those differ slightly, which adds to the error of any difference between the runs, and can by itself fail a check.", "The field's k-mesh was a little too coarse. So HSE06's response is corrected by half of the change that PBEsol+U shows from that mesh to a converged one, since HSE06's electronic permittivity changed by about that share in our tests. Uncorrected, the mean electronic permittivity is 3.41.", "The remaining notes are on the crystal's structure and ground state.", "A U works against bonds between atoms of Mo or W, and favours moments in their place. In this crystal, atoms of Mo or W have moments, and their polyhedra share edges or faces. Not all such neighbours really bond. But if these do, their moments, their couplings and the gap may be false, and a form with shorter bonds may be more stable.", "The gap in r²SCAN+U+rVV10 may be too narrow, but a U on Mo or W can also open a gap in a crystal that is really a metal."]}, "run_times": {"this_property": ["HSE06 single point (56 atoms, 2 k-points, spin-polarised): 67 s on 16 vCPUs (AMD EPYC).", "HSE06 DFPT permittivity and Born charges with their ground state (56 atoms, 2 k-points, spin-polarised): 4.1 h on 32 vCPUs (AMD EPYC).", "PBEsol+U single point, 2 runs (56 atoms, spin-polarised): 17 s (6 k-points) and 46 s (30 k-points) on 16 vCPUs (AMD EPYC).", "PBEsol+U single point with band energies, 2 runs (56 atoms, 30 k-points, bands at 29 k-points, spin-polarised): 93 s to 1.7 min each on 16 vCPUs (AMD EPYC).", "PBEsol+U DFPT permittivity and Born charges with their ground state (56 atoms, 2 k-points, spin-polarised): 12 min on 16 vCPUs (Intel Xeon).", "PBEsol+U DFPT permittivity and Born charges with their ground state (56 atoms, 8 k-points, further k-points of its own for the field's response, spin-polarised): 2.6 min on 16 vCPUs (AMD EPYC).", "Together these used 137 vCPU-hours."]}}